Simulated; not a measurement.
{"formula": "USb2O6", "space_group": "C2/m", "property": "lattice thermal conductivity", "of": {"temperature_K": 300}, "method": {"name": "the phonons' Boltzmann equation with three-phonon, four-phonon and isotope scattering, and wave-like tunnelling between branches, on forces from r²SCAN+rVV10", "program": "The DFT code, phono3py 4.13 and FourPhonon 1.3, with our own scripts for the force constants", "known_error": "In our test of r²SCAN+rVV10 near 300 K on 14 crystals of layers or chains, and none of molecules, it was typically a factor of 1.4 from the measured value, and mostly too high."}, "notes": ["The conductivity is a mean over directions, for the perfect lattice as it is at 0 K, whether or not that survives to this temperature.", "The force constants were fitted to the forces in 158 randomly displaced supercells, with Born charges found by perturbation theory with r²SCAN.", "Across weak bonds the value is the least sure: in three layered crystals, other random supercells moved it by 11 to 24%, and the ratio of the best direction to the worst by up to 37%.", "The strongest bonds set the cubic forces' share, which says little of a loosely held atom.", "The carriers' medians are weighted by the heat that each mode carries, and that of the free path needn't be the product of the other two. These medians follow whichever modes still carry the heat, so more scattering can raise them.", "The carriers' speed along a direction is only its part that way, and the figures that name no direction are of the mean.", "Branches are counted from the lowest at each wavevector.", "The phonons' mesh has 1,430 wavevectors, and a listed mode's share of the heat is that of all its equivalent wavevectors together. The modes nearest Γ also stand for the longer waves that the mesh misses, so their shares, and those of the lowest frequencies, depend on the mesh.", "Tunnelling between branches is in the conductivity, and is left out of the shares of the heat and of the medians.", "Wavevectors q are in the reciprocal axes of the conventional cell.", "The vibrations are calculated without spin–orbit coupling, which can shift them with such heavy atoms.", "The remaining notes are on the crystal's structure and ground state.", "Where empty 5f levels set the gap, that in r²SCAN+rVV10 can be far narrower than a hybrid functional's, and we haven't tested it against measurement.", "With spin–orbit coupling a gap in r²SCAN+rVV10 is usually too narrow, so it needn't be nearer the real one than the gap without."], "structure": {"cell": {"a": 13.542, "b": 3.975, "c": 5.054, "beta": 103.96}, "sites": [["U", "2a", 0, 0, 0], ["Sb", "4i", 0.3085, 0, 0.2646], ["O", "4i", 0.0837, 0, 0.3402], ["O", "4i", 0.1962, 0, 0.9039], ["O", "4i", 0.4321, 0, 0.1277]], "relaxed_in": "r²SCAN+rVV10", "starting_structure": "a measured one from the Crystallography Open Database"}, "values": {"conductivity_W_per_m_K": 5.2, "conductivity_by_axis_W_per_m_K": {"a": 4.0, "b": 9.3, "c": 2.2}, "isotopically_pure_conductivity_W_per_m_K": 5.2, "conductivity_in_100_nm_grains_W_per_m_K": 3.8, "conductivity_by_axis_within_one_100_nm_grain_W_per_m_K": {"a": 2.8, "b": 7.2, "c": 1.4}, "frequency_below_which_heat_is_carried_in_100_nm_grains_cm-1": {"50%": 70, "90%": 341}, "percent_of_heat_by_the_lowest_three_branches_in_100_nm_grains": 58, "lattice_thermal_diffusivity_mm2_per_s": 2.3, "isochoric_heat_capacity_MJ_per_m3_K": 2.24, "heat_carriers": {"median_free_path_nm": 22, "median_speed_km_per_s": 2.2, "median_lifetime_ps": 9.2, "percent_of_heat_capacity_that_carries_half_the_heat": 1.9}, "heat_carriers_along_the_best_direction": {"median_speed_km_per_s": 2.1, "median_lifetime_ps": 6.8, "percent_of_heat_capacity_that_carries_half_the_heat": 2.1}, "heat_carriers_along_the_worst_direction": {"median_speed_km_per_s": 1.4, "median_lifetime_ps": 22, "percent_of_heat_capacity_that_carries_half_the_heat": 0.29}, "frequency_below_which_heat_is_carried_cm-1": {"50%": 53, "90%": 262}, "percent_of_heat_by_frequency_cm-1": {"0 to 50": 46, "50 to 100": 28, "100 to 150": 7, "150 to 200": 6, "200 to 250": 2, "250 to 300": 2, "300 to 350": 2, "350 to 400": 1, "400 to 450": 2, "over 450": 4}, "percent_of_heat_by_branch": {"1": 21, "2": 23, "3": 25, "4": 4, "5": 3, "6": 3, "7 to 27": 21}, "modes_that_carry_the_most_heat": [{"branch": 2, "at": "q = (1/5, 0, 0)", "equivalent_wavevectors": 2, "frequency_cm-1": 16, "speed_km_per_s": 3.1, "lifetime_ps": 130, "percent_of_heat": 1.6}, {"branch": 2, "at": "q = (0, 1/13, 0)", "equivalent_wavevectors": 2, "frequency_cm-1": 20, "speed_km_per_s": 3.2, "lifetime_ps": 85, "percent_of_heat": 1.6}, {"branch": 1, "at": "q = (0, 1/13, 0)", "equivalent_wavevectors": 2, "frequency_cm-1": 14, "speed_km_per_s": 2.2, "lifetime_ps": 160, "percent_of_heat": 1.5}, {"branch": 3, "at": "q = (0, 1/13, 1/11)", "equivalent_wavevectors": 4, "frequency_cm-1": 36, "speed_km_per_s": 4.5, "lifetime_ps": 24, "percent_of_heat": 1.4}, {"branch": 1, "at": "q = (0, 0, 1/11)", "equivalent_wavevectors": 2, "frequency_cm-1": 11, "speed_km_per_s": 2.6, "lifetime_ps": 130, "percent_of_heat": 1.4}, {"branch": 3, "at": "q = (1/5, 1/13, 0)", "equivalent_wavevectors": 4, "frequency_cm-1": 40, "speed_km_per_s": 4.8, "lifetime_ps": 20, "percent_of_heat": 1.4}, {"branch": 3, "at": "q = (0, 1/13, 0)", "equivalent_wavevectors": 2, "frequency_cm-1": 33, "speed_km_per_s": 5.0, "lifetime_ps": 24, "percent_of_heat": 1.1}, {"branch": 3, "at": "q = (1/5, 1/13, −1/11)", "equivalent_wavevectors": 4, "frequency_cm-1": 40, "speed_km_per_s": 4.5, "lifetime_ps": 19, "percent_of_heat": 1.1}], "heat_capacity_weighted_anharmonic_linewidth_percent_of_frequency": 2.8, "cubic_forces_at_classical_thermal_displacements_percent_of_harmonic": 16, "four_phonon_percent_of_heat_carrying_phonons_scattering": 8, "tunnelling_percent_of_conductivity": 7}, "ground_state": {"method": "r²SCAN+rVV10", "program": "dft", "energy_above_hull_meV_per_atom": 7, "magnetic_order": "none"}, "notes_on_the_results": {"notes": ["The conductivity would be 9% higher without four-phonon scattering, and unchanged in the relaxation-time approximation.", "Our own correction for the longest sound waves, which phono3py's mesh samples poorly, gives 9% of the conductivity.", "The grains' walls are taken to scatter every phonon. The conductivity in grains includes 0.35 W/(m K) of tunnelling, which was calculated again with the walls' scattering added to the modes' widths. The values by axis within one grain include tunnelling.", "Tunnelling isn't calculated again for the mean values without four-phonon scattering and with one isotope of each element, but is held at 0.35 W/(m K).", "By the fitted force constants, the lowest optical mode at Γ is 94 cm⁻¹, moving the atoms mostly along b, with 52% of its kinetic energy on Sb and 45% on U; and the lowest mode of the waves that double the cell, at q = (1, 0, 1/2), is 40 cm⁻¹, moving the atoms mostly along c, with 65% of its kinetic energy on U, 21% on Sb and 15% on O. Under 40 cm⁻¹ the fit can be off by tens of cm⁻¹, and can hide a weak instability. A mode can be low because its atoms are heavy, so these shares needn't show which atom is held most loosely.", "A separate calculation of its harmonic spectrum, by frozen waves, found no imaginary mode at its own wavevectors."]}, "run_times": {"this_property": ["Drawing of randomly displaced supercells: 2 s on 4 vCPUs (AMD EPYC).", "r²SCAN+rVV10 single point, 150 runs: from 6 s (27 atoms, 18 k-points) to 24 s (45 atoms, 3×3×3 k-mesh) on 16 vCPUs (AMD EPYC), summing to 28 min.", "r²SCAN+rVV10 single point, 12 runs (27 atoms, 16 k-points): 20 to 25 s each on 4 vCPUs (AMD EPYC), summing to 4.6 min.", "r²SCAN DFPT permittivity and Born charges with their ground state (9 atoms, 200 k-points, 800-point k-mesh for the field's response in a reduced basis, 1,120-point k-mesh for the sum of the electric susceptibility): 1.8 min on 16 vCPUs (AMD EPYC).", "phono3py and FourPhonon, phonon Boltzmann transport with three-phonon scattering and randomly sampled four-phonon processes, after a fit of force constants to given forces (9 atoms, 1,430 three-phonon q-points): 7.0 min on 16 vCPUs (AMD EPYC).", "Together these used 10 vCPU-hours."]}}